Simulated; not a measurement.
{"material": "amorphous SiO₂/largely crystalline HfO₂ with an oxide layer of 75% Th and 25% Al", "family": "dipole layers between amorphous silica and largely crystalline hafnia", "design": {"dopant": "Th", "codopant": "Al", "share": 25}, "added_cations_1e14_per_cm2": {"Al": 1.81, "Th": 5.44}, "method": "Learned potentials made this structure. NEP89 quenched the two films, and PET-MAD relaxed them, and then, with every mass set to 25 u, melted the middle of the stack at 5000 K, held it at 3200 K for 4.5 ps, cooled it to 1400 K in 9 ps and then to 100 K, and relaxed it. r²SCAN at 500 eV (PAW, Γ point, dipole correction) then relaxed it for up to 12 steps, towards 0.12 eV/Å. Atoms tagged 0 stayed where the potentials put them, and those tagged 2 moved as one body. The undoped stacks' and crystalline oxides' values were calculated beforehand in the DFT code, with the same PAW files. A threshold shift is the vacuum step of a blank, which is the same stack with a layer of HfO₂, less this stack's.", "check_against_measurements": "This method missed its check: for six elements, differences between mean shifts were 0.32 V off, where 0.25 was allowed and predicting no change gives 0.44. That supports a large change's direction, and not its size. The other quantities are unchecked. Measured with Al alone, in other stacks: +40 mV for each 10¹⁴/cm² (Suarez-Segovia et al., IEEE Electron Device Letters), and +0.12 V for 0.56 nm of its oxide (Zheng et al., IEEE Transactions on Electron Devices, 2022). No measured shift was compared for Th.", "limits": "There is no silicon channel, gate metal or fixed charge, and the layer was put at the interface by hand. The potentials have no explicit long-range electrostatics. PET-MAD's energies favour large dipoles more than r²SCAN's do, so it probably exaggerates differences between layers. The slab's free faces can set its gap. The melt's height is fixed by an assumed volume for each oxide, which the added thickness mostly repeats.", "note": "This is one small glass. Its step scatters from glass to glass by 0.6 to 1.2 V, depending on the layer, so only the mean of many is a prediction. A state's shares are as the DFT code divides it among the atoms, and another division would give other shares.", "zero_of_the_shifts": "The blank only adds HfO₂ to HfO₂, which should shift nothing, yet its vacuum step lies 0.26 ± 0.05 V from that of the stack with no layer, for an unknown cause. So the zero of these shifts is unsure by about that much, and those from the blank were mostly more negative than the measured ones. This layer's mean shift is negative from the blank and positive from the stack with no layer, so the calculation doesn't show which way it moves a threshold.", "threshold_shift_of_all_cells_V": {"mean": -0.252, "standard_error": 0.064, "cells": 127, "mean_from_the_stack_with_no_layer": 0.019}, "r2SCAN": {"vacuum_step_hafnia_less_silica_eV": -1.452, "slab_gap_eV": 4.186, "highest_filled_state_shares": {"O": 0.94, "Si": 0.01, "Hf": 0.02, "Th": 0.02, "Al": 0.01}, "lowest_empty_state_shares": {"O": 0.43, "Si": 0.0, "Hf": 0.4, "Th": 0.17, "Al": 0.0}, "threshold_shift_V": -0.193, "largest_force_left_eV_per_angstrom": 0.472, "dopants": {"Al": {"effective_coordination_number": 3.97, "oxygen_bond_angstrom": 1.752, "share_of_its_oxygens_on_Si": 0.38, "share_of_its_oxygens_on_Hf": 0.38}, "Th": {"effective_coordination_number": 5.17, "oxygen_bond_angstrom": 2.316, "share_of_its_oxygens_on_Si": 0.31, "share_of_its_oxygens_on_Hf": 0.69}}, "Si_O_Si_bridges": 40, "oxygens_on_one_Si": 16, "O_O_bonds": 0}, "structure_from_the_learned_potentials": {"cell_angstrom": [10.5, 10.5, 29.0], "elements": "O Si Si O O Si Si O O Si O O Si O O O O O Si O O O O O O O O O Si O O Si O O O Si Si O O O Si O O O Si O O Si O O Si Si Si O Si O O O O Si O O Si Si Si O Si Si O O O O O O Hf O Hf Hf O O O O Hf Hf O Hf O O O O O O Hf Hf O O Hf Hf O O Hf O O Hf Hf O O O O Hf Hf O O Hf O O Hf O O O O O Hf O O Hf O Hf O Hf O O O O Hf O O O Hf O O O O Hf Th O O O O O Th O Th O O Th Th O O O O O Th Al O O Al", "tags": "01110100000101101000111101010101000000001111011110100011100101011101100111221122212122111222121122112212222111121121112212121211122222121122112111111111111111111111111", "positions_angstrom": [[0.079, 10.281, 7.473], [7.981, 2.512, 15.842], [8.876, 7.235, 9.234], [1.071, 3.739, 9.632], [1.404, 2.57, 7.269], [7.585, 4.319, 8.498], [5.028, 10.358, 6.837], [2.867, 2.865, 5.159], [10.083, 4.404, 7.493], [9.795, 4.608, 5.881], [2.537, 8.238, 8.242], [8.617, 3.388, 9.312], [1.362, 2.436, 5.648], [5.973, 0.508, 10.676], [3.623, 9.8, 10.572], [9.0, 10.304, 5.314], [5.887, 8.476, 10.331], [5.268, 10.115, 8.416], [1.043, 3.939, 8.069], [8.203, 4.44, 5.53], [8.818, 8.908, 8.857], [1.834, 3.781, 12.17], [3.935, 5.238, 9.531], [10.461, 7.09, 9.896], [4.459, 1.349, 6.534], [1.777, 1.461, 10.746], [0.972, 0.906, 5.257], [5.499, 5.112, 11.876], [0.024, 10.211, 5.836], [4.303, 2.096, 15.832], [4.045, 9.175, 6.304], [5.959, 1.916, 11.428], [6.815, 3.069, 7.313], [0.403, 8.743, 5.314], [2.076, 5.134, 7.674], [9.358, 0.05, 8.525], [3.682, 5.298, 7.896], [0.218, 3.483, 5.121], [10.279, 6.094, 5.432], [7.656, 1.917, 5.194], [6.152, 5.836, 13.21], [1.213, 8.492, 15.994], [7.29, 1.194, 15.249], [5.496, 1.731, 12.935], [0.621, 7.326, 6.054], [6.37, 4.768, 9.404], [7.532, 2.353, 11.406], [5.094, 9.855, 9.995], [6.206, 7.394, 12.708], [2.228, 7.192, 5.844], [1.185, 2.895, 11.009], [4.264, 2.882, 6.005], [7.805, 0.562, 6.059], [8.265, 0.832, 7.604], [8.865, 2.347, 10.528], [4.981, 2.938, 10.611], [8.272, 5.938, 8.365], [6.435, 10.212, 6.055], [4.238, 3.925, 7.262], [2.859, 8.464, 16.19], [4.31, 6.599, 7.143], [0.908, 9.34, 9.893], [3.308, 7.849, 6.853], [5.138, 4.539, 10.413], [1.018, 8.065, 8.918], [9.404, 0.916, 9.887], [7.058, 3.302, 5.742], [6.954, 8.106, 11.469], [7.66, 5.449, 13.692], [5.545, 3.432, 5.126], [0.199, 7.421, 7.639], [3.119, 6.904, 16.439], [0.04, 5.611, 15.812], [0.392, 5.124, 18.807], [4.192, 3.651, 22.353], [0.31, 3.653, 23.828], [0.255, 8.761, 19.496], [6.491, 7.861, 16.945], [5.607, 5.406, 21.87], [3.077, 5.4, 22.065], [2.751, 0.149, 23.876], [8.585, 2.152, 17.32], [6.855, 1.9, 23.454], [5.425, 5.527, 19.507], [8.329, 5.401, 22.066], [6.856, 8.899, 23.454], [0.129, 6.428, 13.071], [5.449, 8.707, 18.539], [9.018, 3.671, 20.12], [8.001, 7.149, 23.878], [5.56, 3.654, 23.826], [5.604, 1.903, 21.868], [5.058, 2.07, 19.581], [1.606, 8.898, 23.455], [5.649, 3.664, 18.459], [8.156, 7.376, 15.773], [1.606, 5.399, 23.456], [4.193, 7.151, 22.355], [8.235, 5.302, 17.572], [2.311, 3.862, 15.122], [1.606, 1.9, 23.454], [0.31, 0.153, 23.827], [2.748, 4.78, 17.95], [9.443, 3.65, 22.354], [9.442, 7.152, 22.354], [0.309, 7.155, 23.83], [0.355, 1.904, 21.87], [9.493, 7.363, 20.3], [1.866, 7.6, 18.966], [1.298, 6.254, 17.352], [8.939, 5.625, 19.318], [3.078, 8.9, 22.066], [4.55, 0.038, 20.206], [8.952, 1.865, 19.193], [8.001, 0.149, 23.876], [10.491, 10.011, 17.847], [8.435, 5.303, 15.611], [4.153, 3.79, 20.336], [2.751, 7.147, 23.878], [3.078, 1.902, 22.065], [7.938, 9.076, 17.768], [8.328, 8.901, 22.066], [9.592, 8.75, 16.426], [2.752, 3.65, 23.879], [7.091, 6.496, 19.738], [9.442, 0.151, 22.352], [0.52, 2.101, 18.833], [1.716, 0.695, 18.016], [6.936, 1.184, 19.395], [4.191, 0.151, 22.353], [5.559, 0.155, 23.826], [0.357, 5.405, 21.871], [8.328, 1.902, 22.064], [5.559, 7.154, 23.829], [3.546, 8.812, 19.388], [0.356, 8.904, 21.87], [1.316, 9.615, 12.437], [2.675, 1.118, 13.767], [6.856, 5.399, 23.455], [5.606, 8.904, 21.871], [9.258, 10.492, 20.172], [3.262, 9.22, 14.806], [8.002, 3.649, 23.878], [1.484, 10.116, 14.387], [4.612, 4.457, 16.279], [9.991, 9.422, 14.454], [9.212, 3.332, 15.032], [10.102, 7.418, 17.861], [4.208, 7.037, 20.219], [1.522, 1.054, 16.013], [0.532, 4.392, 13.815], [7.93, 9.209, 12.128], [1.857, 3.756, 19.668], [5.479, 6.172, 17.552], [3.163, 9.51, 17.435], [5.29, 0.404, 14.619], [9.947, 8.28, 12.263], [5.699, 9.01, 15.677], [1.878, 10.047, 19.714], [8.092, 7.136, 10.705], [10.08, 2.822, 11.518], [5.186, 5.618, 14.492], [7.028, 9.435, 19.874], [2.667, 2.159, 15.158], [6.921, 3.782, 15.87], [3.21, 1.957, 18.679], [2.026, 10.284, 10.92]]}, "structure_after_r2SCAN": {"cell_angstrom": [10.5, 10.5, 29.0], "elements": "O Si Si O O Si Si O O Si O O Si O O O O O Si O O O O O O O O O Si O O Si O O O Si Si O O O Si O O O Si O O Si O O Si Si Si O Si O O O O Si O O Si Si Si O Si Si O O O O O O Hf O Hf Hf O O O O Hf Hf O Hf O O O O O O Hf Hf O O Hf Hf O O Hf O O Hf Hf O O O O Hf Hf O O Hf O O Hf O O O O O Hf O O Hf O Hf O Hf O O O O Hf O O O Hf O O O O Hf Th O O O O O Th O Th O O Th Th O O O O O Th Al O O Al", "tags": "01110100000101101000111101010101000000001111011110100011100101011101100111221122212122111222121122112212222111121121112212121211122222121122112111111111111111111111111", "positions_angstrom": [[0.079, 10.281, 7.473], [8.145, 2.542, 15.723], [8.881, 7.237, 9.23], [1.048, 3.71, 9.608], [1.404, 2.57, 7.269], [7.583, 4.33, 8.518], [5.028, 10.358, 6.837], [2.867, 2.865, 5.159], [10.083, 4.404, 7.493], [9.795, 4.608, 5.881], [2.537, 8.238, 8.242], [8.601, 3.393, 9.342], [1.362, 2.436, 5.648], [6.02, 0.475, 10.659], [3.627, 9.827, 10.57], [9.0, 10.304, 5.314], [5.871, 8.458, 10.286], [5.268, 10.115, 8.416], [1.043, 3.939, 8.069], [8.203, 4.44, 5.53], [8.808, 8.901, 8.843], [1.963, 3.898, 11.994], [3.931, 5.215, 9.527], [10.463, 7.118, 9.901], [4.459, 1.349, 6.534], [1.794, 1.453, 10.738], [0.972, 0.906, 5.257], [5.423, 5.055, 11.894], [0.024, 10.211, 5.836], [4.328, 1.903, 15.572], [4.045, 9.175, 6.304], [5.979, 1.876, 11.425], [6.815, 3.069, 7.313], [0.403, 8.743, 5.314], [2.076, 5.134, 7.674], [9.358, 0.05, 8.525], [3.682, 5.298, 7.896], [0.218, 3.483, 5.121], [10.279, 6.094, 5.432], [7.656, 1.917, 5.194], [6.134, 5.833, 13.157], [1.159, 8.807, 15.747], [7.5, 1.153, 15.218], [5.443, 1.627, 12.905], [0.621, 7.326, 6.054], [6.374, 4.784, 9.433], [7.561, 2.311, 11.452], [5.098, 9.852, 9.986], [6.123, 7.378, 12.629], [2.228, 7.192, 5.844], [1.234, 2.901, 10.985], [4.264, 2.882, 6.005], [7.805, 0.562, 6.059], [8.265, 0.832, 7.604], [8.892, 2.356, 10.552], [5.027, 2.897, 10.583], [8.276, 5.942, 8.358], [6.435, 10.212, 6.055], [4.238, 3.925, 7.262], [2.799, 8.713, 15.971], [4.31, 6.599, 7.143], [0.897, 9.393, 9.806], [3.308, 7.849, 6.853], [5.123, 4.504, 10.406], [1.013, 8.078, 8.907], [9.417, 0.939, 9.874], [7.058, 3.302, 5.742], [6.932, 8.089, 11.426], [7.671, 5.465, 13.518], [5.545, 3.432, 5.126], [0.199, 7.421, 7.639], [2.991, 7.134, 16.2], [0.117, 5.548, 15.733], [0.313, 5.102, 18.617], [4.148, 3.586, 22.217], [0.266, 3.589, 23.692], [0.227, 8.73, 19.353], [6.558, 7.6, 16.85], [5.563, 5.341, 21.735], [3.034, 5.336, 21.929], [2.708, 0.085, 23.74], [8.703, 2.27, 17.235], [6.811, 1.835, 23.318], [5.316, 5.459, 19.397], [8.285, 5.337, 21.93], [6.812, 8.835, 23.318], [0.052, 6.312, 13.124], [5.448, 8.59, 18.379], [8.909, 3.668, 19.948], [7.957, 7.085, 23.742], [5.517, 3.589, 23.69], [5.561, 1.839, 21.732], [5.043, 1.996, 19.466], [1.563, 8.834, 23.319], [5.673, 3.578, 18.332], [8.254, 7.464, 15.464], [1.562, 5.335, 23.32], [4.149, 7.086, 22.219], [8.047, 5.712, 17.28], [2.555, 3.926, 15.233], [1.562, 1.835, 23.318], [0.266, 0.089, 23.691], [2.812, 4.872, 17.944], [9.4, 3.586, 22.218], [9.398, 7.088, 22.218], [0.266, 7.091, 23.694], [0.312, 1.84, 21.734], [9.444, 7.282, 20.112], [1.859, 7.558, 18.872], [1.382, 6.248, 17.215], [8.849, 5.616, 19.077], [3.035, 8.835, 21.93], [4.54, -0.026, 20.055], [8.938, 1.838, 19.099], [7.958, 0.085, 23.74], [10.423, 10.072, 17.784], [8.555, 5.379, 15.349], [4.153, 3.734, 20.213], [2.707, 7.083, 23.742], [3.034, 1.838, 21.929], [7.932, 8.909, 17.679], [8.284, 8.837, 21.93], [9.572, 8.827, 16.296], [2.708, 3.585, 23.743], [7.012, 6.404, 19.613], [9.398, 0.087, 22.217], [0.506, 2.114, 18.836], [1.691, 0.702, 18.004], [6.921, 1.129, 19.205], [4.147, 0.087, 22.217], [5.516, 0.09, 23.69], [0.313, 5.341, 21.735], [8.284, 1.837, 21.928], [5.516, 7.089, 23.693], [3.527, 8.753, 19.209], [0.313, 8.839, 21.734], [1.32, 9.603, 12.394], [1.677, 1.771, 13.695], [6.813, 5.335, 23.319], [5.563, 8.839, 21.735], [9.197, 10.433, 20.069], [3.214, 9.632, 14.667], [7.958, 3.585, 23.742], [1.241, 10.367, 14.246], [4.756, 4.277, 16.198], [9.862, 9.638, 14.327], [9.341, 3.325, 14.872], [10.213, 7.474, 17.631], [4.166, 6.996, 20.106], [1.603, 1.094, 16.053], [0.786, 4.263, 13.788], [7.897, 9.171, 12.126], [1.805, 3.813, 19.565], [5.315, 6.083, 17.472], [3.124, 9.585, 17.334], [5.578, 0.217, 14.575], [9.921, 8.148, 12.328], [5.682, 8.777, 15.62], [1.86, 9.978, 19.636], [8.079, 7.119, 10.688], [10.13, 2.844, 11.512], [5.283, 5.641, 14.517], [6.988, 9.364, 19.716], [2.644, 2.175, 15.132], [7.067, 3.78, 15.722], [3.195, 1.971, 18.579], [1.996, 10.264, 10.864]]}, "run_times": ["melt and quench of 2 cells with the learned potential PET-MAD, 64 runs (167 atoms): 3,600 to 5,682 s each on 4 vCPUs (AMD EPYC).", "r²SCAN relaxation, 127 runs (167 atoms): 162 to 1,112 s each on 16 vCPUs (AMD EPYC, Intel Xeon).", "HSE06 single point, 4 runs (167 atoms): 688 to 862 s each on 16 vCPUs (AMD EPYC, Intel Xeon)."]}